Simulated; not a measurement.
{"formula": "K4B10O15(OH)4", "space_group": "C2/c", "property": "point defect", "of": {"defect": "H vacancy", "site": ["H", "8f", 0.1684, 0.0912, 0.8451]}, "method": {"name": "r²SCAN supercell at one k-point, searched from several starting structures in PBEsol, corrected for its size, and set against HSE06's band edges", "program": "VASP 6.6.1, with our DFT code for the band edges and the permittivity, and pydefect 0.10.1 for the correction"}, "notes": ["The remaining notes are on the crystal's structure and ground state.", "The gap in r²SCAN is typically 20 to 30% too narrow, by our tests."], "values": {"host_band_gap_eV": 7.01, "stable_charges": [1, 0, -1], "transition_levels": [{"charges": "+1/0", "above_valence_band_eV": 1.07, "below_conduction_band_eV": 5.94}, {"charges": "0/-1", "above_valence_band_eV": 2.02, "below_conduction_band_eV": 4.99}], "formation_energy_with_fermi_level_at_valence_band_top_eV": {"+1": 0.95, "0": 2.03, "-1": 4.05}, "formation_energy_with_fermi_level_in_mid_gap_eV": 0.54, "growth_for_these_energies": {"favours_the_defect": "most", "chemical_potentials_from_elements_at_0_K_eV": {"H": -1.16}, "in_equilibrium_with": ["O₂ gas at 1000 K and 1 bar", "solid K₂B₄O₇ from the Materials Project", "solid K₅B₁₉O₃₁ from the Materials Project"]}, "opposite_growth": {"chemical_potentials_from_elements_at_0_K_eV": {"H": -0.71}, "in_equilibrium_with": ["H₂ gas at 1000 K and 1 bar"], "adds_to_formation_energy_eV": 0.45}, "unpaired_electrons": {"+1": 0, "0": 1, "-1": 0}, "capture_of_a_carrier": {"charge_before": 0, "captures": "electron", "zero_phonon_line_eV": 4.99, "relaxation_energy_eV": null, "mean_phonon_energy_meV": null, "huang_rhys_factor": null, "classical_barrier_to_nonradiative_capture_eV": null, "emission_peak_if_radiative_eV": null, "emission_width_at_300_K_eV": null}}, "structure": {"cell": {"a": 18.021, "b": 6.852, "c": 13.239, "beta": 95.19}, "sites": [["K", "8f", 0.0611, 0.1333, 0.4326], ["K", "8f", 0.2162, 0.3907, 0.347], ["H", "8f", 0.0625, 0.3428, 0.2239], ["H", "8f", 0.1684, 0.0912, 0.8451], ["B", "8f", 0.036, 0.34, 0.83], ["B", "8f", 0.0828, 0.1569, 0.6879], ["B", "8f", 0.109, 0.3909, 0.9977], ["B", "8f", 0.1303, 0.1645, 0.1453], ["B", "8f", 0.2259, 0.4038, 0.0993], ["O", "4e", 0, 0.5392, 0.25], ["O", "8f", 0.019, 0.2063, 0.6299], ["O", "8f", 0.0731, 0.4598, 0.9104], ["O", "8f", 0.0887, 0.2327, 0.0495], ["O", "8f", 0.0939, 0.2267, 0.233], ["O", "8f", 0.0957, 0.2191, 0.7866], ["O", "8f", 0.136, 0.0474, 0.6455], ["O", "8f", 0.1739, 0.4949, 0.0317], ["O", "8f", 0.2049, 0.0123, 0.8883], ["O", "8f", 0.2089, 0.2414, 0.1503]], "relaxed_in": "r²SCAN", "starting_structure": "a measured one from the Crystallography Open Database"}, "ground_state": {"method": "r²SCAN", "program": "our DFT code", "energy_above_hull_meV_per_atom": 0, "magnetic_order": "none"}, "notes_on_the_results": {"notes": ["Charges from +1 to −1 were calculated, in a supercell of 148 atoms whose images lie 9.6 Å apart. There, at one mean-value k-point, away from Γ, VASP relaxed about ten defect structures with PBEsol, and then, with r²SCAN, the best at each charge that the defect held. A relaxation stops, often at its first step in the second functional, once it is predicted to gain under 4 meV more in the first or 8 meV in the second, and that gain is counted. One that runs out of steps may have up to 50 meV left. The size correction (after Kumagai and Oba) uses a static permittivity of 4.8 to 5.6 by axis. Of two sites it is on the one that is lowest at a charge of −1, by 0.65 eV in PBEsol. Its other charges were started only there, and on another site its levels may differ.", "Aligned by the mean electrostatic potential, HSE06's valence-band top lies 0.85 eV below r²SCAN's, and its conduction-band bottom 0.30 eV above r²SCAN's, whose gap is 5.85 eV with the supercell's settings. Unless it is said below, a deep level stays put while those edges move, so its depth changes by that edge's shift.", "At a charge of −1, its nearest O (at first 0.99 Å away) moves about 0.55 Å outwards. At a charge of 0, with one unpaired electron and 75% of the atoms' spin on one O, its nearest O (at first 0.99 Å away) moves about 0.1 Å outwards. At a charge of +1, its nearest O (at first 0.99 Å away) moves about 0.6 Å inwards, and two O have formed a bond of 1.48 Å.", "At a charge of 0 the defect can capture an electron from the conduction-band bottom, which frees 4.99 eV. The energy that the atoms then give to phonons is too sensitive to the small forces that were left on the initial structure, so it isn't given, and nor is what follows from it. Any error in HSE06's gap passes into these energies. The electron is taken from its band's edge, though by this method it first traps itself in this crystal, by perhaps 1.06 eV, which would lower the zero-phonon line by as much.", "H₂ and O₂ are taken as no richer than at 1000 K and 1 bar, and all else is at 0 K. With the Fermi level less than 2.96 eV below the conduction-band bottom its energy is below zero, so it would form until it had pushed the Fermi level back.", "By this method, the last hole at a charge of +1 is bound hardly more deeply, if at all, than one that traps itself in the perfect crystal, which gains 1.44 eV with its self-interaction avoided. So it may belong or pass to the host, and that charge may not be stable. HSE06 often makes so wide a gap too narrow, by a few tenths of an eV or, in the widest, by over 2 eV, so levels may lie further from one edge or both than is given, and one just inside the true gap may be missed. The edges' error also passes into the formation energies of charged states, and of those with a shallow or localised carrier.", "At positive charges the search also started with the atom that has lost its H bonded to a neighbouring one. The sites were compared without such starts, which only the reported one had. Where that left a charge with several likely forms, r²SCAN relaxed each, and chose among them. A lower form that none of the starts leads to isn't ruled out."], "on_the_method": {"known_error": "This sort of defect wasn't checked systematically, but donors' levels deeper than 0.1 eV were 0.4 eV from measured ones on average, and anion vacancies' 0.6 eV; formation energies were 0.5 eV off for Schottky and Frenkel pairs, nearly all in halides, and a like calculation of neutral oxygen vacancies was 0.8 eV off."}}, "run_times": {"this_property": ["Our DFT code, r²SCAN single point (74 atoms, 15 k-points): 25 s on 16 vCPUs (Intel Xeon).", "Our DFT code, HSE06 single point with band energies (74 atoms, 9 k-points, bands at 1 k-point): 3.9 min on 32 vCPUs (Intel Xeon).", "Our DFT code, r²SCAN single point with band energies (74 atoms, 30 k-points, bands at 4 k-points): 21 s on 16 vCPUs (Intel Xeon).", "Our DFT code, r²SCAN DFPT Γ-point phonons, permittivity and Born charges with their ground state (74 atoms, 15 k-points, further k-points of its own for the field's response): 6.8 min on 16 vCPUs (Intel Xeon).", "pydefect, finite-size charge corrections, 11 runs: 1 to 7 s each on 4 vCPUs, summing to 40 s.", "Its runs, timed or not, include those on the perfect crystal, and any on an element, but not those behind its hull of competing phases."]}}